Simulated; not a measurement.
{"formula": "V", "space_group": "Im-3m", "property": "the elastic constants, and the bulk, shear and Young's moduli", "method": {"name": "small strains, starting from the crystal as relaxed in AM05", "program": "VASP 6.6.1", "run_in": "AM05", "as_run": ["VASP strained the relaxed crystal, in AM05."], "in_general": "The cell is strained slightly along each independent direction, its atoms are relaxed, and the elastic constants are read from the stresses, in the ground state's own method and magnetic order. The moduli are Hill's means for a dense polycrystal at 0 K. They say how a perfect crystal gives at first, and nothing of when it yields or breaks. Our DFT code, VASP or ABINIT gives the forces and stresses, and our own scripts fit the constants to them. Outside our DFT code they also relax the atoms, and they correct VASP's stress for its cutoff."}, "notes": ["VASP strained the relaxed crystal, in AM05."], "values": {"bulk_modulus_in_GPa": 197, "shear_modulus_in_GPa": 37, "Young's_modulus_in_GPa": 105}, "structure": {"cell": {"a": 2.957}, "sites": [["V", "2a", 0, 0, 0]], "relaxed_in": "AM05", "starting_structure": "a measured one from the Crystallography Open Database"}, "notes_on_the_results": {"notes": ["Elastic constants in GPa (atoms relaxed under strains of about 2%): C₁₁ = 293, C₁₂ = 148, C₄₄ = 23.1.", "A polycrystal, by Hill's mean: bulk modulus 197 GPa, shear modulus 37.3 GPa, Young's modulus 105 GPa, Poisson's ratio 0.41."]}, "run_times": {"this_calculation": ["The learned potential PET-OMat, finite-difference Hessian to precondition DFT's relaxation, 2 runs (1 atom): 1 s each on 4 vCPUs (AMD EPYC).", "VASP, AM05 relaxation in a fixed cell for the elastic constants, 2 runs (1 atom, 32×32×32 k-mesh, 1 step): 94 to 97 s each on 16 vCPUs (AMD EPYC).", "Together these used 51 vCPU-minutes."]}}